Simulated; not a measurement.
{"formula": "La2Ti2O5Se2", "space_group": "C2/m", "property": "relaxed structure and formation energy", "method": {"name": "r²SCAN", "program": "dft", "known_error": "On oxides and halides in our tests, it missed measured formation enthalpies by 0.07 eV per atom and volumes by 1% on average. Its competing phases and elements may have used any of our builds. Put on one zero, their energies agreed within 0.13 meV per atom in nine of ten, but about one magnetic run in fifty ended in another state."}, "notes": ["A learned potential took the relaxation's first steps, and DFT finished it. No distortion of lower symmetry was looked for, except any that an order of spins or orbitals brings, so the crystal may be unstable against one.", "The hull is built from a list of measured and predicted phases of these elements, in the same method. Most of those were relaxed by a learned potential and then loosely by DFT, which in a few left the potential's cell as it was.", "In our tests the cohesive energies of 22 transition metals missed by 0.4 eV per atom on average, and a compound carries its elements' errors in proportion.", "A label such as O1 counts that element's sites, in the structure's order.", "Our list of phases has no other structure of this formula, so none was compared."], "structure": {"cell": {"a": 5.594, "b": 5.588, "c": 12.422, "beta": 102.67}, "sites": [["La", "4i", 0.3429, 0, 0.6853], ["Ti", "4i", 0.0549, 0, 0.1478], ["O", "2a", 0, 0, 0], ["O", "8j", 0.1499, 0.246, 0.8184], ["Se", "4i", 0.2013, 0, 0.4019]], "relaxed_in": "r²SCAN", "before_relaxation": {"source": "a calculated one from the Alexandria database", "space_group": "C2/m", "cell": {"a": 5.631, "b": 5.625, "c": 12.429, "beta": 102.7}, "sites": [["La", "4i", 0.3432, 0, 0.6845], ["Ti", "4i", 0.054, 0, 0.1492], ["O", "2a", 0, 0, 0], ["O", "8j", 0.1492, 0.246, 0.8166], ["Se", "4i", 0.2014, 0, 0.4032]]}}, "values": {"formation_energy_eV_per_atom": -3.095, "energy_above_hull_meV_per_atom": 42, "cohesive_energy_eV_per_atom": 6.41, "band_gap_eV": 0.95, "gap_is_direct": true, "least_direct_gap_eV": 0.95, "density_g_per_cm3": 5.36, "volume_Å3_per_atom": 17.22, "magnetic_order": "none", "dimensions_of_bonding": 3, "is_polar": false, "nearest_neighbours_Å": {"Ti–O": 1.79, "La–O": 2.54, "La–Se": 2.98}, "neighbours": {"La": "4 O (2 at 2.54 and 2 at 2.56 Å), 5 Se (4 at 2.98 to 3.00 and 1 at 3.44 Å) and 4 Ti (1 at 3.36, 2 at 3.45 and 1 at 3.55 Å)", "Ti": "5 O (1 at 1.79, 2 at 1.89 and 2 at 2.15 Å) and 1 Se at 3.08 Å [TiO₅Se octahedron, uneven bonds, angles 77 to 105°]", "O1": "2 Ti at 1.79 Å (180° apart)", "O2": "2 Ti at 1.89 and 2.15 Å (156° apart) and 2 La at 2.54 and 2.56 Å", "Se": "5 La (4 at 2.98 to 3.00 and 1 at 3.44 Å) and 1 Ti at 3.08 Å"}, "shortest_distances_of_other_pairs_Å": {"Ti–Ti": 3.59, "La–La": 3.95}, "lowest_mixture_of_other_formulas": [{"formula": "La2Ti4O11", "space_group": "C2/c", "share_of_atoms": 0.515, "formation_energy_eV_per_atom": -3.536, "structure_is_by_analogy": true}, {"formula": "La2Se3", "space_group": "Pnma", "share_of_atoms": 0.303, "formation_energy_eV_per_atom": -2.348, "structure_is_by_analogy": true}, {"formula": "TiO2", "space_group": "I4_1/amd", "share_of_atoms": 0.182, "formation_energy_eV_per_atom": -3.326, "structure_is_from": "the Materials Project"}], "energy_above_that_mixture_meV_per_atom": 42}, "notes_on_the_results": {"notes": ["Through its 4 O and 5 Se, La shares faces with 4 La and 4 Ti, edges with 4 La, and corners with 4 La and 1 Ti. Through its 5 O and 1 Se, Ti shares faces with 4 La, and corners with 1 La and 5 Ti (Ti–O–Ti 156 to 180°).", "The strongest bonds, judged by their lengths, form a three-dimensional network, which would be layers without the La–Se bonds of 3.44 Å or more.", "The formation energy is relative to double hcp La, ω-Ti (lower in r²SCAN than its usual form), O₂ molecules and trigonal Se.", "The TiO₂ in the mixture lies 14 meV per atom below its usual form, which is in space group P4_2/mnm (COD 9001681).", "No moments survive from a start with parallel spins.", "The band gap is direct, at Γ. The valence bands are as high at the zone-boundary point k = (0, 0, 0.5), to within 0.01 eV. Here k is in the reciprocal axes of the conventional cell.", "At its size, the gap in r²SCAN is typically 20 to 40% too narrow, by our tests, and can be under half the real one."]}, "run_times": {"relaxation_and_ground_state": ["The learned potential PET-MAD, first guess at the structure, which DFT may not use (11 atoms): 9 s on 4 vCPUs (Intel Xeon).", "r²SCAN single point, 2 runs (11 atoms): 10 s (48 k-points, spin-polarised) and 26 s (256 k-points) on 4 vCPUs (AMD EPYC).", "r²SCAN relaxation, 2 runs (11 atoms): 9 s (256 k-points, 2 steps) and 17 s (120 k-points, 9 steps) on 16 vCPUs (AMD EPYC).", "r²SCAN single point with band energies (11 atoms, 120 k-points, bands at 191 k-points): 15 s on 16 vCPUs (AMD EPYC).", "r²SCAN single point with band energies (11 atoms, 120 k-points, bands at 22 k-points): 15 s on 4 vCPUs (AMD EPYC).", "Together these used 15 vCPU-minutes."]}}